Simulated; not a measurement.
{"formula": "CuRu2(P2O7)2", "space_group": "P-1", "property": "lattice thermal conductivity", "of": {"temperature_K": 300}, "method": {"name": "the phonons' Boltzmann equation with three-phonon, four-phonon and isotope scattering but none by electrons or spins, and wave-like tunnelling between branches, on forces from r²SCAN", "program": "The DFT code, phono3py 4.13 and FourPhonon 1.3, with our own scripts for the force constants", "known_error": "In our test on six metals, against the lattice's part in published calculations that have the electrons' scattering, three came within 15% and three were about 2 to 4 times too high, and four carbides and nitrides that we checked for their high values were 4 to 9 times too high."}, "notes": ["The crystal is taken as perfectly ordered, and any mixing of its elements on one kind of site, as in a solid solution, would usually lower the conductivity, and greatly if their masses differ widely.", "The conductivity is a mean over directions, for the perfect lattice as it is at 0 K, whether or not that survives to this temperature.", "The force constants were fitted to the forces in 142 randomly displaced supercells, without the long-range forces of Born charges, which need a gap.", "The forces are those of the ferromagnetic state that was calculated, at 0 K. Heat that the spins carry is left out, and so is their scattering of phonons. That scattering would lower the lattice's part, above all where the spins are disordered.", "In r²SCAN the crystal has no gap, or one of under 0.1 eV. Heat that electrons carry, which is most of a good metal's, is left out, and so is their scattering of phonons. In our test, InAs, InSb and black phosphorus, whose calculated gaps are under 0.1 eV, came within 13% of their measured conductivities. Cu, TiC and θ-TaN came within 15% of the lattice's part in published calculations that have that scattering, but W was 4 times as high. Al was about 2 to 3.5 times as high as published even without it. TiN, HfN, TaC and NbC, which were checked for their high values, were 4 to 9 times as high as published lattice parts.", "The strongest bonds set the cubic forces' share, which says little of a loosely held atom.", "The carriers' medians are weighted by the heat that each mode carries, and that of the free path needn't be the product of the other two. These medians follow whichever modes still carry the heat, so more scattering can raise them.", "Branches are counted from the lowest at each wavevector.", "The phonons' mesh has 315 wavevectors, and a listed mode's share of the heat is that of all its equivalent wavevectors together. The modes nearest Γ also stand for the longer waves that the mesh misses, so their shares, and those of the lowest frequencies, depend on the mesh. The four-phonon rates are sampled at random, so the lifetime and share of a mode that is scattered mostly that way can be far off.", "Tunnelling between branches is in the conductivity, and is left out of the shares of the heat and of the medians.", "An element's sites are numbered in the order in which the structure lists them.", "The heat capacity and the diffusivity too are the vibrations' alone.", "The supercells' electrons are smeared by 0.2 eV, which weakens any anomaly that comes from the Fermi surface.", "Wavevectors q are in the reciprocal axes of the conventional cell.", "The remaining notes are on the crystal's structure and ground state.", "r²SCAN binds monovalent Cu in oxides too weakly against divalent Cu and the metal, by about 0.1 eV for each Cu atom in our test against measurement. So it makes Cu₂O unstable against CuO and Cu, though the real one is stable.", "Without a U, r²SCAN can turn an insulating oxide or halide with moments into a metal.", "r²SCAN can give a metal moments that are too large, or that the real one lacks, and can choose the wrong order."], "caution": "Some of these results are doubtful; see the notes after them.", "values": {"conductivity_W_per_m_K": 4.5, "conductivity_by_axis_W_per_m_K": {"a": 5.0, "b": 5.1, "c": 3.8}, "principal_conductivities_W_per_m_K": [3.1, 5.0, 5.5], "isotopically_pure_conductivity_W_per_m_K": 4.6, "conductivity_in_100_nm_grains_W_per_m_K": 3.3, "conductivity_by_axis_within_one_100_nm_grain_W_per_m_K": {"a": 3.7, "b": 3.7, "c": 2.6}, "frequency_below_which_heat_is_carried_in_100_nm_grains_cm-1": {"50%": 84, "90%": 233}, "percent_of_heat_by_the_lowest_three_branches_in_100_nm_grains": 46, "lattice_thermal_diffusivity_mm2_per_s": 2.1, "isochoric_heat_capacity_MJ_per_m3_K": 2.21, "heat_carriers": {"median_free_path_nm": 23, "median_speed_km_per_s": 3.0, "median_lifetime_ps": 8.0, "percent_of_heat_capacity_that_carries_half_the_heat": 0.97}, "frequency_below_which_heat_is_carried_cm-1": {"50%": 60, "90%": 199}, "percent_of_heat_by_frequency_cm-1": {"0 to 50": 40, "50 to 100": 30, "100 to 150": 12, "150 to 200": 8, "200 to 250": 4, "250 to 300": 2, "over 300": 4}, "percent_of_heat_by_branch": {"1": 16, "2": 26, "3": 17, "4": 7, "5": 5, "6": 3, "7 to 63": 26}, "modes_that_carry_the_most_heat": [{"branch": 3, "at": "q = (0, 0, 1/5)", "equivalent_wavevectors": 2, "frequency_cm-1": 42, "speed_km_per_s": 6.5, "lifetime_ps": 24, "percent_of_heat": 5.1}, {"branch": 1, "at": "q = (0, 0, 1/5)", "equivalent_wavevectors": 2, "frequency_cm-1": 28, "speed_km_per_s": 4.5, "lifetime_ps": 42, "percent_of_heat": 4.3}, {"branch": 2, "at": "q = (1/9, 0, 0)", "equivalent_wavevectors": 2, "frequency_cm-1": 32, "speed_km_per_s": 4.2, "lifetime_ps": 42, "percent_of_heat": 3.4}, {"branch": 2, "at": "q = (0, 1/7, 0)", "equivalent_wavevectors": 2, "frequency_cm-1": 30, "speed_km_per_s": 4.2, "lifetime_ps": 43, "percent_of_heat": 3.2}, {"branch": 2, "at": "q = (0, 0, 1/5)", "equivalent_wavevectors": 2, "frequency_cm-1": 38, "speed_km_per_s": 4.6, "lifetime_ps": 27, "percent_of_heat": 2.9}, {"branch": 1, "at": "q = (1/9, −1/7, 0)", "equivalent_wavevectors": 2, "frequency_cm-1": 29, "speed_km_per_s": 3.5, "lifetime_ps": 36, "percent_of_heat": 2.0}, {"branch": 1, "at": "q = (1/9, 0, −1/5)", "equivalent_wavevectors": 2, "frequency_cm-1": 31, "speed_km_per_s": 3.9, "lifetime_ps": 24, "percent_of_heat": 1.5}, {"branch": 3, "at": "q = (1/9, 0, 0)", "equivalent_wavevectors": 2, "frequency_cm-1": 45, "speed_km_per_s": 4.3, "lifetime_ps": 17, "percent_of_heat": 1.5}], "heat_capacity_weighted_anharmonic_linewidth_percent_of_frequency": 1.9, "cubic_forces_at_classical_thermal_displacements_percent_of_harmonic": 14, "four_phonon_percent_of_heat_carrying_phonons_scattering": 19, "tunnelling_percent_of_conductivity": 8}, "structure": {"cell": {"a": 4.82, "b": 6.767, "c": 8.178, "alpha": 92.75, "beta": 92.12, "gamma": 107.6}, "sites": [["Cu", "1a", 0, 0, 0], ["Ru", "1b", 0, 0, 0.5], ["Ru", "1e", 0.5, 0.5, 0], ["P", "2i", 0.0363, 0.66, 0.7695], ["P", "2i", 0.3833, 0.7471, 0.3134], ["O", "2i", 0.1467, 0.8473, 0.6707], ["O", "2i", 0.1241, 0.2858, 0.0804], ["O", "2i", 0.1772, 0.8804, 0.3216], ["O", "2i", 0.1961, 0.5125, 0.343], ["O", "2i", 0.2802, 0.5753, 0.817], ["O", "2i", 0.3839, 0.2151, 0.5496], ["O", "2i", 0.4869, 0.751, 0.1389]], "relaxed_in": "r²SCAN", "starting_structure": "a calculated one from the Materials Project"}, "ground_state": {"method": "r²SCAN", "program": "dft", "energy_above_hull_meV_per_atom": 18, "magnetic_order": "ferromagnetic"}, "notes_on_the_results": {"notes": ["The direction of the lowest principal value lies 34° from c.", "The conductivity would be 28% higher without four-phonon scattering, and 1% lower in the relaxation-time approximation.", "Our own correction for the longest sound waves, which phono3py's mesh samples poorly, gives 15% of the conductivity.", "The grains' walls are taken to scatter every phonon. The conductivity in grains includes 0.38 W/(m K) of tunnelling, which was calculated again with the walls' scattering added to the modes' widths. The values by axis within one grain include tunnelling.", "Tunnelling isn't calculated again for the mean values without four-phonon scattering and with one isotope of each element, but is held at 0.37 W/(m K).", "By the fitted force constants, the lowest optical mode at Γ is 54 cm⁻¹, with 86% of its kinetic energy on Cu; and the lowest mode of the waves that double the cell, at q = (0, 1/2, 0), is 21 cm⁻¹, with 67% of its kinetic energy on Cu and 26% on O (10% on O5). Under 40 cm⁻¹ the fit can be off by tens of cm⁻¹, and can hide a weak instability. A mode can be low because its atoms are heavy, so these shares needn't show which atom is held most loosely.", "In its harmonic spectrum, by frozen waves, a mode at Γ or on the zone's boundary is too soft, beside the calculation's noise, to be sure of its frequency or that it's real.", "The remaining notes are on the crystal's structure and ground state.", "The ground state's Fermi level lies about 0.8 eV below a gap of about 0.8 eV, with 3 holes between them for every 21 atoms.", "The ground state leaves out spin–orbit coupling, which is strong on Ru, and can change or remove the moments, and with them the order and any gap."]}, "run_times": {"this_property": ["Drawing of randomly displaced supercells: 5 s on 4 vCPUs (AMD EPYC).", "r²SCAN single point, 146 runs (spin-polarised): from 54 s (63 atoms, 24 k-points) to 4.9 min (105 atoms, 24 k-points) on 16 vCPUs (AMD EPYC), summing to 5.0 h.", "phono3py and FourPhonon, phonon Boltzmann transport with three-phonon scattering and randomly sampled four-phonon processes, after a fit of force constants to given forces (21 atoms, 315 three-phonon q-points): 21 min on 16 vCPUs (AMD EPYC).", "Together these used 86 vCPU-hours."]}}